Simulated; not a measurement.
{"formula": "HfGe2O6", "space_group": "C2/c", "property": "point defect", "of": {"defect": "Ge on Hf's site"}, "method": {"name": "HSE06 supercell at one k-point, with the atoms held where r²SCAN left them after a search in PBEsol, and corrected for its size", "program": "VASP 6.6.1, with our DFT code for the band gap and the permittivities, and pydefect 0.10.1 for the correction", "known_error": "This sort of defect wasn't checked systematically, but donors' levels deeper than 0.1 eV were 0.3 eV from measured ones on average, and anion vacancies' 0.5 eV; it binds localised holes less deeply than our study in r²SCAN, by up to 2 eV in the widest gaps."}, "notes": ["Charges from +2 to −2 were calculated, in a supercell of 72 atoms whose images lie 10.2 Å apart. There, at one mean-value k-point, away from Γ, VASP relaxed 18 defect structures with PBEsol, and then, with r²SCAN, the best at each charge that the defect held. A relaxation stops, often at its first step in the second functional, once it is predicted to gain under 4 meV more in the first or 8 meV in the second, and that gain is counted. One that runs out of steps may have up to 50 meV left. The size correction (after Kumagai and Oba) uses a static permittivity of 7.5 to 9.1 by axis.", "An electron that might trap itself beside it wasn't sought.", "The remaining notes are on the crystal's structure and ground state.", "The gap in r²SCAN is typically 20 to 30% too narrow, by our tests."], "caution": "Some of these results are doubtful; see the notes after them.", "structure": {"cell": {"a": 10.187, "b": 9.296, "c": 5.649, "beta": 109.46}, "sites": [["Hf", "4e", 0, 0.107, 0.25], ["Ge", "8f", 0.2012, 0.417, 0.2505], ["O", "8f", 0.1147, 0.0627, 0.6298], ["O", "8f", 0.134, 0.4913, 0.953], ["O", "8f", 0.1456, 0.2405, 0.2303]], "relaxed_in": "r²SCAN", "starting_structure": "a calculated one from the Alexandria database"}, "values": {"stable_charges": null, "transition_levels": null}, "ground_state": {"method": "r²SCAN", "program": "our DFT code", "energy_above_hull_meV_per_atom": 63, "magnetic_order": "none"}, "notes_on_the_results": {"notes": ["VASP then ran HSE06 on five of the defect's structures and on the perfect cell, with the atoms held. Those are the states that were stable in r²SCAN or might become so, and the hybrid hasn't tested any other charge. The valence-band top is the perfect cell's highest level, moved by r²SCAN's step from its k-point to the true top, and the gap of 6.0 eV is HSE06's by our DFT code. These values leave out spin–orbit coupling, which hardly changes the ground state's gap.", "Its levels in HSE06 aren't settled, since the study in r²SCAN, with self-interaction taken out, traps a hole on it, and the hybrid binds it less than that study does, and by under 0.6 eV if at all, on a structure from that study.", "Counting from the valence-band top, the study from r²SCAN's energies, in the same gap, has (+1/0) at 1.07 eV; (0/−2) at 4.92 eV. That study's energy at a charge of +1 isn't plain r²SCAN's, whose self-interaction tends to spread a carrier. The trapped hole's energy is taken from its orbital, as calculated in the same structure without that carrier.", "These further numbers aren't settled. By HSE06's own states, at +2, +1, 0, −1 and −2, (+2/+1) lies 0.45 eV above the valence-band top, (+1/0) lies 0.45 eV above the valence-band top and (0/−2) lies 1.03 eV below the conduction-band bottom."]}, "run_times": {"this_property": ["Our DFT code, r²SCAN single point (18 atoms, 36 k-points): 16 s on 4 vCPUs (Intel Xeon Platinum 8259CL).", "Our DFT code, HSE06 single point (18 atoms, 24 k-points): 44 s on 16 vCPUs (AMD EPYC).", "Our DFT code, r²SCAN single point with band energies (18 atoms, 75 k-points, bands at 4 k-points): 16 s on 4 vCPUs (AMD EPYC).", "Our DFT code, r²SCAN DFPT Γ-point phonons, permittivity and Born charges with their ground state (18 atoms, 36 k-points, further k-points of its own for the field's response): 46 s on 16 vCPUs (AMD EPYC).", "pydefect, finite-size charge corrections, 26 runs: 2 to 5 s each on 4 vCPUs (AMD EPYC), summing to 73 s.", "Its runs, timed or not, include those on the perfect crystal, and the semilocal search for the defect's structures."]}}